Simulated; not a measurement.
{"formula": "Dy2NiSn6", "space_group": "Cmmm", "property": "surface energy and work function", "of": {"face": "(1 1 0)", "terminations": ["Sn, with Ni at 0.29 Å beneath it as cut", "Sn, with Dy at 0.50 Å beneath it as cut"]}, "method": {"name": "r²SCAN on a slab", "program": "our DFT code", "known_error": "In our r²SCAN tests, work functions were 0.2 eV too low on average and up to 0.7 (37 faces of 16 crystals), and five elements' mean surface energies within 21% of measurement; compounds' are untested."}, "notes": ["The slab has no spin, so any moment that Ni would take up at the face is left out.", "The surface stress is rough: in our test on one face of a metal, it went from 0.8 to 1.9 N/m with the mesh and the thickness.", "The cut breaks 11.8 Dy–Sn (3.16 to 3.27 Å), 9.8 Sn–Sn (2.93 to 3.08 Å) and 3.9 Ni–Sn (2.67 Å) bonds per nm², for the two new faces together.", "The slab's two sides differ, so its energy and stress are their means, and any pair of numbers is in the order of the terminations.", "The slab is bare and stoichiometric. A learned potential (PET-OMat) chose its cut and starting positions, from which r²SCAN relaxed it, with its middle held. A reconstruction may have been missed, and no other thickness was tried.", "The values leave out spin–orbit coupling.", "The remaining notes are on the crystal's structure and ground state.", "Dy is calculated as trivalent, with its 4f electrons held in the core, so their moment and levels are left out. Its PAW file is pslibrary's, regenerated with an added f projector that was set by agreement with VASP.", "The ground state's values with spin–orbit coupling are our DFT code's without it, plus the changes that VASP finds in r²SCAN, since our DFT code can't add it with our PAW files that hold 4f electrons in the core."], "values": {"mean_surface_energy_J_per_m2": 0.88, "work_function_eV": [4.43, 4.1], "mean_tensile_surface_stress_averaged_over_directions_N_per_m": 1.3, "outer_atoms_move_out_from_slab_middle_A": [{"Sn": -0.02}, {"Sn": 0.08}]}, "structure": {"cell": {"a": 4.325, "b": 22.806, "c": 4.384}, "sites": [["Dy", "4i", 0, 0.1755, 0], ["Ni", "2c", 0.5, 0, 0.5], ["Sn", "4i", 0, 0.4318, 0], ["Sn", "4j", 0, 0.0688, 0.5], ["Sn", "4j", 0, 0.2934, 0.5]], "relaxed_in": "r²SCAN", "starting_structure": "a calculated one from the Materials Project", "slab": {"atoms": 27, "thickness_A": 12.7, "surface_cell": {"a": 4.38, "b": 11.61, "gamma": 90.0}}}, "ground_state": {"method": "r²SCAN", "program": "our DFT code", "energy_above_hull_meV_per_atom": 0, "magnetic_order_without_4f_moments": "none"}, "notes_on_the_results": {"notes": ["Another cut of this face gives 0.95 J/m²."]}, "run_times": {"this_property": ["The learned potential PET-OMat, first guess at the structure, which DFT may not use (9 atoms): 6 s on 4 vCPUs (AMD EPYC).", "The learned potential PET-OMat, screening and relaxations of candidate slabs, 3 runs (at most 112 atoms): from 23 s (1 face) to 3.5 min (14 faces) on 16 vCPUs (AMD EPYC), summing to 4.7 min.", "Our DFT code, r²SCAN relaxation in a fixed cell, 5 runs (cell with vacuum): from 13 s (9 atoms, 81 k-points, 4 steps) to 74 s (27 atoms, 36 k-points, 7 steps) on 16 vCPUs (AMD EPYC), summing to 4.7 min.", "Our DFT code, r²SCAN single point (9 atoms, 169 k-points, cell with vacuum): 51 s on 4 vCPUs (AMD EPYC).", "Our DFT code, r²SCAN single point, 7 runs: from 22 s (9 atoms, 975 k-points) to 90 s (27 atoms, 65 k-points, cell with vacuum) on 16 vCPUs (AMD EPYC), summing to 5.0 min.", "Together these used 3.9 vCPU-hours.", "These runs were for 5 cuts of its faces together."]}}